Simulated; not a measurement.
{"formula": "ZnB2C8N8", "space_group": "P-3m1", "property": "spin–orbit splittings at the band edges", "method": {"name": "r²SCAN with spin–orbit coupling", "program": "dft", "known_error": "In our tests on 11 semiconductors with no atom heavier than tellurium, r²SCAN's split-off energies were typically 5% under the measured ones (in Carrier and Wei, arXiv:cond-mat/0403409), while its gaps are usually too narrow, and its spin splittings have had only one test against measurement (Sakano et al., arXiv:1205.3005)."}, "notes": ["The bands, and so the gap, were made self-consistent with spin–orbit coupling, with no atom moved.", "The crystal has an inversion, which with time reversal keeps every level twofold, so no band's spins are split.", "The remaining notes are on the crystal's structure and ground state.", "The gap in r²SCAN+rVV10 is typically 20 to 30% too narrow, by our tests."], "structure": {"cell": {"a": 7.463, "c": 5.876}, "sites": [["Zn", "1a", 0, 0, 0], ["B", "2d", "1/3", "2/3", 0.3631], ["C", "2d", "1/3", "2/3", 0.6319], ["C", "6i", 0.2181, 0.7819, 0.2711], ["N", "2d", "1/3", "2/3", 0.828], ["N", "6i", 0.1347, 0.8653, 0.2042]], "relaxed_in": "r²SCAN+rVV10", "starting_structure": "a calculated one from the Materials Project"}, "values": {"r²SCAN_gap_without_the_coupling_eV": 5.88, "r²SCAN_gap_with_the_coupling_eV": 5.88, "valence_top_at": "M", "conduction_bottom_at": "Γ", "valence_spin_splitting_meV": 0, "valence_spin_splitting_coefficient_α_eV_Å": 0, "conduction_spin_splitting_meV": 0, "conduction_spin_splitting_coefficient_α_eV_Å": 0}, "ground_state": {"method": "r²SCAN+rVV10", "program": "dft", "energy_above_hull_meV_per_atom": 556, "magnetic_order": "none"}, "notes_on_the_results": {"notes": ["Without the coupling, the conduction edge at Γ has three levels within 274 meV. With it, the second pair of levels there lies 273 meV higher than the first, and the third 275 meV higher. The closest fit to one threefold level has a split-off energy of 2.3 meV. That doesn't count as a value, since unrelated levels can fit so small an energy by chance.", "Without the coupling, the valence edge isn't a threefold level that lies clear of the other bands, so it gets no split-off energy."]}, "run_times": {"this_property": ["r²SCAN single point, 2 runs (19 atoms): 7 s (36 k-points) and 9 s (175 k-points) on 4 vCPUs (AMD EPYC).", "r²SCAN single point with band energies (19 atoms, 36 k-points, bands at 55 k-points): 6 s on 16 vCPUs (AMD EPYC).", "r²SCAN single point with band energies (19 atoms, 36 k-points, bands at 21 k-points): 7 s on 4 vCPUs (AMD EPYC).", "r²SCAN+SOC single point with band energies (19 atoms, 36 k-points, with a search for the band edges over many further k-points): 7 s on 16 vCPUs (AMD EPYC).", "Together these used 5.0 vCPU-minutes."]}}